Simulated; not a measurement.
{"formula": "Ga5Al4", "space_group": "I4/mmm", "property": "optical response and colour of a metal", "method": {"name": "r²SCAN", "program": "dft", "known_error": "In our tests on 21 metals, its reflectance near 633 nm missed the measured one by 4 percentage points in the median, but by 19 to 28 in copper, TiN and AuAl₂, and in an earlier test by 38 in VN."}, "notes": ["The spectrum is that of independent particles, without local fields or spin–orbit coupling. The free electrons' damping isn't calculated, but taken as 0.1 eV. The transitions between bands are smeared by 0.1 eV, and their lifetimes, which would smooth peaks and dips, are left out.", "A reflectance is a flat surface's at normal incidence, and the colour is that of its mirror reflection in daylight. They and ε are means over polarisations. The film is free-standing and has that mean ε, and the sunlight is AM1.5G. The sphere is far smaller than the wavelength, and a value for a range is a mean over photon energy.", "The lowest plasmon is taken as the first energy at which ε₁ rises through zero with an ε₂ under 2, or under 5 if that zero is sharp. The strongest peak of energy loss can lie far higher. Over 8 eV ε₁ often grazes zero, so the plasmon can be many eV wide, and another zero could have counted. Its energy hasn't been tested against measurement."], "values": {"unscreened_plasma_energy_of_free_electrons_eV": 11.14, "least_unscreened_plasma_energy_over_polarisations_eV": 11.08, "polarisation_of_plasmon_and_onset": "none, as they are those of the mean ε", "lowest_plasmon_eV": 14.55, "interband_onset_eV": null, "reflectance_percent": {"450 nm": 94, "550 nm": 93, "633 nm": 93, "650 nm": 93}, "permittivity_at_633_nm": {"ε1": -63, "ε2": 21}, "interband_ε2": {"0.5 eV": 269, "0.75 eV": 97, "1 eV": 69, "1.25 eV": 40, "1.5 eV": 33, "2 eV": 18, "3 eV": 4.6, "5 eV": 0.88}, "plasmonic_quality_−ε1/ε2_at_633_nm": 3.1, "colour_CIELAB": {"L*": 97, "a*": 0, "b*": 0, "C*": 0}, "sunlight_absorbed_by_an_opaque_piece_percent": 7, "daylight_through_a_10_nm_film_percent": 7, "width_of_hyperbolic_range_eV": 0.0, "absorption_of_a_small_sphere_in_water_um2_per_um3": {"400 to 700 nm": 1.7, "700 to 1350 nm": 0.56}, "mean_interband_ε2_from_800_to_2500_nm": 81}, "structure": {"cell": {"a": 8.746, "c": 3.931}, "sites": [["Ga", "2a", 0, 0, 0], ["Ga", "8i", 0.3282, 0, 0], ["Al", "8h", 0.3336, 0.3336, 0]], "relaxed_in": "r²SCAN", "starting_structure": "a calculated one from the Alexandria database"}, "ground_state": {"method": "r²SCAN", "program": "dft", "energy_above_hull_meV_per_atom": 105, "magnetic_order": "none"}, "notes_on_the_results": {"notes": ["The free electrons' plasma energy is 11.14 eV (11.2 across c and 11.1 along c). With the transitions between bands, the lowest plasmon lies at 14.55 eV, where the mean ε₁ rises through zero and ε₂, with the free electrons' part, is 0.04.", "The mean ε₂ of the transitions between bands is already over 1 at 0.3 eV, the lowest energy that is looked at, so no onset is given. But it falls under 1 higher up. Counting only energies below 5 eV, it stays there longest from 4.79 eV, and that stretch lasts up to 19 eV, as far as is looked. A clear window, in which it stays under 1 just above the plasmon, is looked for only where the plasmon lies under 5 eV.", "At 633 nm, depending on the polarisation, it reflects 94% across c and 90% along c, a contrast of 4 points.", "The absorption of a small sphere of it in water has no strong, clear peak between 0.5 and 5 eV, but rises to 15 μm² per μm³ by 5 eV. The sphere's plasmon needs ε₁ near −3.5 and a small ε₂."]}, "run_times": {"this_property": ["r²SCAN single point with independent-particle optics (9 atoms, 375 k-points, 88 bands, k·p interpolation between the k-points): 2.0 min on 4 vCPUs (AMD EPYC)."]}}